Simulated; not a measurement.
{"formula": "ScHfRuIr", "space_group": "F-43m", "property": "relaxed structure and formation energy", "method": {"name": "r²SCAN", "program": "dft", "known_error": "On alloys and other crystals with few anions or none in our tests, it missed measured formation enthalpies by 0.05 eV per atom and volumes by 1.5% on average. Its competing phases and elements may have used one too. Put on one zero, their energies agreed within 0.13 meV per atom in nine of ten, but about one magnetic run in fifty ended in another state."}, "notes": ["A learned potential took the relaxation's first steps, and DFT finished it. No distortion of lower symmetry was looked for, except any that an order of spins or orbitals brings, so the crystal may be unstable against one.", "The values with spin–orbit coupling rest on a further run, with no atom moved. All the others leave it out.", "The hull is built from a list of measured and predicted phases of these elements, in the same method. Most of those were relaxed by a learned potential and then loosely by DFT, which in a few left the potential's cell as it was.", "In our tests the cohesive energies of 22 transition metals missed by 0.4 eV per atom on average, and a compound carries its elements' errors in proportion.", "The states at the Fermi level are averaged over about 0.1 eV.", "The formation energy is relative to hcp Sc (ferromagnetic in r²SCAN, unlike the real metal; the moments lower that metal by about 40 meV per Sc atom), hcp Hf, hcp Ru and fcc Ir.", "Our list of phases has no other structure of this formula, so none was compared."], "structure": {"cell": {"a": 6.445}, "sites": [["Sc", "4a", 0, 0, 0], ["Hf", "4b", 0.5, 0.5, 0.5], ["Ru", "4c", 0.25, 0.25, 0.25], ["Ir", "4d", 0.75, 0.75, 0.75]], "relaxed_in": "r²SCAN", "before_relaxation": {"source": "a calculated one from the Alexandria database", "space_group": "F-43m", "cell": {"a": 6.474}, "sites": [["Sc", "4a", 0, 0, 0], ["Hf", "4b", 0.5, 0.5, 0.5], ["Ru", "4c", 0.25, 0.25, 0.25], ["Ir", "4d", 0.75, 0.75, 0.75]]}}, "values": {"formation_energy_eV_per_atom": -0.994, "energy_above_hull_meV_per_atom": 0, "cohesive_energy_eV_per_atom": 6.95, "band_gap_eV": 0.0, "states_at_fermi_level_per_eV_per_atom": 0.2, "unenhanced_sommerfeld_coefficient_mJ_per_K2_per_mol_of_atoms": 0.47, "density_g_per_cm3": 12.82, "volume_Å3_per_atom": 16.73, "magnetic_order": "none", "formation_energy_with_spin_orbit_eV_per_atom": -0.995, "band_gap_with_spin_orbit_eV": 0.0, "states_at_fermi_level_with_spin_orbit_per_eV_per_atom": 0.19, "dimensions_of_bonding": 3, "is_polar": false, "nearest_neighbours_Å": {"Hf–Ru": 2.79, "Sc–Ir": 2.79, "Sc–Ru": 2.79}, "neighbours": {"Sc": "4 Ru at 2.79 Å, 4 Ir at 2.79 Å and 6 Hf at 3.22 Å", "Hf": "4 Ru at 2.79 Å, 4 Ir at 2.79 Å and 6 Sc at 3.22 Å", "Ru": "4 Sc at 2.79 Å, 4 Hf at 2.79 Å and 6 Ir at 3.22 Å", "Ir": "4 Sc at 2.79 Å, 4 Hf at 2.79 Å and 6 Ru at 3.22 Å"}, "lowest_mixture_of_other_formulas": [{"formula": "ScIr", "space_group": "Pm-3m", "share_of_atoms": 0.5, "formation_energy_eV_per_atom": -1.122, "structure_is_from": "the Materials Project"}, {"formula": "HfRu", "space_group": "Pm-3m", "share_of_atoms": 0.5, "formation_energy_eV_per_atom": -0.864, "structure_is_from": "the Materials Project"}], "energy_above_that_mixture_meV_per_atom": -1}, "notes_on_the_results": {"notes": ["The relaxed crystal is itself among the listed phases, one from Alexandria.", "No lower state came from starting with parallel spins.", "It has no gap, as the valence and conduction bands overlap, by at least 0.34 eV.", "With spin–orbit coupling it has no gap, as the valence and conduction bands overlap by at least 0.19 eV. Without it there is none, as they overlap by at least 0.34 eV. The two overlaps come from different k-points, so a change in them needn't all be the coupling's."]}, "run_times": {"relaxation_and_ground_state": ["The learned potential PET-MAD, first guess at the structure, which DFT may not use (4 atoms): 17 s on 4 vCPUs (AMD EPYC).", "r²SCAN single point, 4 runs (4 atoms): from 8 s (8×8×8 k-mesh, light settings) to 13 s (8×8×8 k-mesh, spin-polarised, light settings) on 4 vCPUs, summing to 42 s.", "r²SCAN relaxation, 2 runs (4 atoms, 4 steps): 10 s (8×8×8 k-mesh) and 21 s (15×15×15 k-mesh) on 4 vCPUs.", "r²SCAN single point with band energies, 4 runs (4 atoms, 9×9×9 k-mesh): from 7 s (bands at 12 k-points) to 16 s (bands at 335 k-points) on 4 vCPUs (AMD EPYC), summing to 43 s.", "r²SCAN single point with density of states (4 atoms, 13×13×13 k-mesh): 12 s on 4 vCPUs (AMD EPYC).", "r²SCAN+SOC single point with density of states (4 atoms, 13×13×13 k-mesh): 13 s on 16 vCPUs (AMD EPYC).", "r²SCAN+SOC single point with band energies (4 atoms, 13×13×13 k-mesh, bands at 11 k-points): 28 s on 4 vCPUs (AMD EPYC).", "Together these used 15 vCPU-minutes."]}}